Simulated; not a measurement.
{"formula": "Sn3W(PO4)6", "space_group": "R3", "property": "refractive index and optical absorption", "method": {"name": "r²SCAN by independent particles, moved to HSE06's gap, without excitons, local fields, phonons or spin–orbit coupling", "program": "dft", "known_error": "In our tests on 54 crystals with direct gaps over 1.2 eV, it missed the refractive index measured below the gap by 3% on average, while Abbe numbers were about a quarter too high, and absorption near the edge was often only half the measured."}, "notes": ["If p, d or f levels of W form a band edge, spin–orbit coupling mixes them, which can brighten a weak or forbidden transition, though not one that parity forbids.", "The onsets share the error of HSE06's gap. In our tests on 35 oxides of early transition metals to which it gave over 4 eV, HSE06's gap was always wider than the measured one, mostly an edge of absorption, by 1.0 eV on average.", "Coordinates of k are in the reciprocal axes of the conventional cell.", "The remaining notes are on the crystal's structure and ground state.", "In a wide-gap oxide of Ti, V, Nb, Ta, Mo or W, the gap in r²SCAN is typically 0 to 15% below the measured edge of absorption, by our tests.", "With spin–orbit coupling a gap in r²SCAN is usually too narrow, so it needn't be nearer the real one than the gap without."], "caution": "Some of these results are doubtful; see the notes after them.", "values": {"refractive_index_at_long_wavelengths": 1.7, "electronic_permittivity": 2.91, "refractive_index_at_589_nm": 1.74, "birefringence_at_long_wavelengths": 0.003, "birefringence_at_589_nm": 0.004, "abbe_number": 27, "onset_of_direct_absorption_at_1_per_μm_eV": 4.27, "onset_above_band_gap_eV": 0.06, "onset_of_direct_absorption_at_10_per_μm_eV": 4.52, "direct_absorption_at_589_nm_per_μm": 0, "efficiency_of_an_ideal_solar_cell_0.5_μm_thick_by_direct_absorption_percent": 0.0}, "structure": {"cell": {"a": 8.501, "c": 22.473}, "sites": [["Sn", "3a", 0, 0, 0], ["Sn", "3a", 0, 0, 0.2136], ["Sn", "3a", 0, 0, 0.5054], ["W", "3a", 0, 0, 0.7152], ["P", "9b", 0.0466, 0.3797, 0.2737], ["P", "9b", 0.0533, 0.6702, 0.7756], ["O", "9b", 0.0072, 0.8092, 0.0507], ["O", "9b", 0.026, 0.2052, 0.9491], ["O", "9b", 0.0723, 0.2211, 0.5568], ["O", "9b", 0.0873, 0.2262, 0.2645], ["O", "9b", 0.1528, 0.4825, 0.3319], ["O", "9b", 0.1555, 0.6709, 0.4309], ["O", "9b", 0.1772, 0.7284, 0.1207], ["O", "9b", 0.1879, 0.7442, 0.8269]], "relaxed_in": "r²SCAN", "starting_structure": "a calculated one from the Alexandria database"}, "ground_state": {"method": "r²SCAN", "program": "dft", "energy_above_hull_meV_per_atom": 5, "magnetic_order": "none"}, "notes_on_the_results": {"notes": ["Every transition is moved up by 1.07 eV, which makes the least direct gap 4.22 eV, as in HSE06. That is also its band gap.", "The transition across r²SCAN's least direct gap, at a point near k = (0, 0, 0.44), is forbidden or nearly so: its Kane energy 2|p|²/m is under 0.01 eV. No transition at that point up to 3.0 eV higher has a mean Kane energy of 1 eV.", "The polarisations' onsets lie close together: their spread, from where one reaches 1 per μm to where all do, is 0.02 eV.", "Up to 11 eV, the mean ε₂, smoothed, has 6 peaks, of which the lowest in energy and the most prominent are 3.8 at 5.1 eV, 1.2 at 7.0 eV, 1.1 at 8.3 eV and 1.5 at 10.3 eV.", "Spin–orbit coupling, which is left out, narrows the least direct gap by 0.12 eV, and may move the onsets by as much."]}, "run_times": {"this_property": ["HSE06 single point with band energies (34 atoms, 16 k-points, bands at 3 k-points): 61 s on 16 vCPUs (AMD EPYC).", "r²SCAN single point with independent-particle optics, 2 runs (34 atoms, 50 k-points): 32 s (1 k-point for the optics, 58 empty bands) and 4.3 min (106 empty bands) on 16 vCPUs (AMD EPYC).", "Together these used 94 vCPU-minutes."]}}